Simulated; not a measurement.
{"formula": "Y4PdAg", "space_group": "F-43m", "property": "optical response and colour of a metal", "method": {"name": "r²SCAN", "program": "dft", "known_error": "In our tests on 21 metals, its reflectance near 633 nm missed the measured one by 4 percentage points in the median, but by 19 to 28 in copper, TiN and AuAl₂, and in an earlier test by 38 in VN."}, "notes": ["The spectrum is that of independent particles, without local fields or spin–orbit coupling. The free electrons' damping isn't calculated, but taken as 0.1 eV. The transitions between bands are smeared by 0.1 eV, and their lifetimes, which would smooth peaks and dips, are left out.", "A reflectance is a flat surface's at normal incidence, and the colour is that of its mirror reflection in daylight. They and ε are means over polarisations. The film is free-standing and has that mean ε, and the sunlight is AM1.5G. The sphere is far smaller than the wavelength, and a value for a range is a mean over photon energy.", "The lowest plasmon is taken as the first energy at which ε₁ rises through zero with an ε₂ under 2, or under 5 if that zero is sharp. The strongest peak of energy loss can lie far higher. Over 8 eV ε₁ often grazes zero, so the plasmon can be many eV wide, and another zero could have counted. Its energy hasn't been tested against measurement."], "values": {"unscreened_plasma_energy_of_free_electrons_eV": 1.24, "lowest_plasmon_eV": 11.76, "interband_onset_eV": null, "reflectance_percent": {"450 nm": 60, "550 nm": 57, "633 nm": 54, "650 nm": 55}, "permittivity_at_633_nm": {"ε1": -0.4, "ε2": 21}, "interband_ε2": {"0.5 eV": 71, "0.75 eV": 39, "1 eV": 29, "1.25 eV": 26, "1.5 eV": 23, "2 eV": 20, "3 eV": 7.4, "5 eV": 6.1}, "plasmonic_quality_−ε1/ε2_at_633_nm": 0.02, "colour_CIELAB": {"L*": 80, "a*": -2, "b*": -3, "C*": 4}, "sunlight_absorbed_by_an_opaque_piece_percent": 43, "daylight_through_a_10_nm_film_percent": 22, "absorption_of_a_small_sphere_in_water_um2_per_um3": {"400 to 700 nm": 19, "700 to 1350 nm": 5.6}, "mean_interband_ε2_from_800_to_2500_nm": 34}, "structure": {"cell": {"a": 13.578}, "sites": [["Y", "16e", 0.108, 0.108, 0.108], ["Y", "24f", 0.3155, 0, 0], ["Y", "24g", 0.5616, 0.25, 0.25], ["Pd", "16e", 0.8959, 0.8959, 0.8959], ["Ag", "16e", 0.3325, 0.3325, 0.3325]], "relaxed_in": "r²SCAN", "starting_structure": "a calculated one from the Alexandria database"}, "ground_state": {"method": "r²SCAN", "program": "dft", "energy_above_hull_meV_per_atom": 3, "magnetic_order": "none"}, "notes_on_the_results": {"notes": ["The mean ε₁ first rises through zero at 0.91 eV, but with an ε₂ of 32 that is too damped to count as a plasmon. The lowest zero that is sharp, or has little loss, is the plasmon at 11.76 eV.", "The mean ε₂ of the transitions between bands is already over 1 at 0.3 eV, the lowest energy that is looked at, so no onset is given. A clear window, in which it stays under 1 just above the plasmon, is looked for only where the plasmon lies under 5 eV.", "The absorption of a small sphere of it in water has no strong, clear peak between 0.5 and 5 eV, but rises to 76 μm² per μm³ by 5 eV. The sphere's plasmon needs ε₁ near −3.5 and a small ε₂."]}, "run_times": {"this_property": ["r²SCAN single point with independent-particle optics (24 atoms, 5×5×5 k-mesh, 434 bands, k·p interpolation between the k-points): 5.5 min on 4 vCPUs (Intel Xeon)."]}}